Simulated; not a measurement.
{"formula": "CsTbSiS4", "space_group": "P2_12_12_1", "property": "band gap", "method": {"name": "HSE06, without phonons or spin–orbit coupling", "program": "our DFT code", "known_error": "In our tests on six semiconductors with 4f electrons in the core, HSE06's gap was narrower than the measured one, mostly an edge of absorption, by 0.35 eV on average and by up to 0.6."}, "notes": ["HSE06's band edges were sought on its k-mesh, at points where the ground state's bands lie at or near their edges, and where its own levels pointed to a narrower gap. So a place that symmetry doesn't fix is usually taken from those bands, and is only rough.", "Real 4f levels can lie within the gap, and absorb light below it.", "Coordinates of k are in the reciprocal axes of the conventional cell.", "The remaining notes are on the crystal's structure and ground state.", "Tb is calculated as trivalent, with its 4f electrons held in the core, so their moment and levels are left out. Its PAW file is pslibrary's, regenerated with an added f projector that was set by agreement with VASP."], "structure": {"cell": {"a": 6.318, "b": 6.667, "c": 17.575}, "sites": [["Cs", "4a", -0.0016, 0.01, 0.0315], ["Tb", "4a", 0.2072, 0.5177, 0.7281], ["Si", "4a", 0.2102, 0.0196, 0.3337], ["S", "4a", 0.0547, 0.5153, 0.0945], ["S", "4a", 0.0666, 0.7477, 0.8544], ["S", "4a", 0.1043, 0.246, 0.8456], ["S", "4a", 0.111, 0.0722, 0.2202]], "relaxed_in": "r²SCAN+rVV10", "starting_structure": "a measured one from the Crystallography Open Database"}, "values": {"band_gap_eV": 3.9, "gap_type": "indirect, but nearly direct", "valence_top_at": "near k = (0.33, 0, 0)", "conduction_bottom_at": "zone-boundary point k = (0.5, 0, 0.5)", "least_direct_gap_eV": 3.92, "least_direct_gap_at": "zone-boundary point k = (0.5, 0, 0.5)"}, "ground_state": {"method": "r²SCAN+rVV10", "program": "our DFT code", "energy_above_hull_meV_per_atom": 0, "band_gap_eV": 3.23, "magnetic_order_without_4f_moments": "none"}, "notes_on_the_results": {"notes": ["At their nearest, the two edges' k-points lie 0.24 Å⁻¹ apart."]}, "run_times": {"this_property": ["Our DFT code, HSE06 single point with band energies (28 atoms, 8 k-points, bands at 5 k-points): 3.4 min on 32 vCPUs (AMD EPYC)."]}}